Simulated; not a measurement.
{"formula": "Sc4CBiSb", "space_group": "Cmcm", "property": "magnetic moments under pressure", "method": {"name": "r²SCAN, from cells of slightly less and more volume with the shape and atoms relaxed, at 0 K", "program": "dft", "known_error": "In our tests of r²SCAN on three strongly magnetic metals, the net moment's fall with pressure was within 12% of the measured one in two of them, but three times too small in YFe₂, and in 29 crystals whose d ln m/d ln V was 1 or more, another meta-GGA found no magnetic order in half, and typically differed by a factor of two in the rest."}, "notes": ["The values leave out spin–orbit coupling."], "caution": "The crystal's structure or ground state is in some doubt; see the notes after the results.", "structure": {"cell": {"a": 6.325, "b": 14.975, "c": 6.326}, "sites": [["Sc", "4c", 0, 0.0966, 0.25], ["Sc", "4c", 0, 0.4001, 0.25], ["Sc", "8d", 0.25, 0.25, 0], ["C", "4c", 0, 0.2489, 0.25], ["Bi", "4c", 0, 0.6023, 0.25], ["Sb", "4c", 0, 0.8938, 0.25]], "relaxed_in": "r²SCAN", "starting_structure": "a calculated one from the Alexandria database"}, "values": {"log_moment_slope_with_log_volume": -0.37, "hydrostatic_bulk_modulus_GPa": 78.7}, "ground_state": {"method": "r²SCAN", "program": "dft", "energy_above_hull_meV_per_atom": 2, "magnetic_order": "ferromagnetic", "kind_of_order_is_decided_in_this_method": false}, "notes_on_the_results": {"notes": ["With 2% less and more volume (steps of 0.02 in ln V), and the shape and atoms relaxed, in the same magnetic order, the pressure changes by +1.65 and −1.50 GPa, which is a bulk modulus of 78.7 GPa. Each 1% of volume changes a by 0.34%, b by 0.31% and c by 0.34%.", "The integral of the spin density's size, which is 0.20 μB per atom, changes by +0.77% when squeezed and by −0.71% when stretched, so d ln m/d ln V is −0.37. The net moment changes by +0.013 and −0.013 μB per formula unit.", "The remaining notes are on the crystal's structure and ground state.", "The magnetic order is undecided, since the lowest states are too close to rank with confidence. DFT often gives a metal weak moments that the real one lacks, so this one's may not be real."]}, "run_times": {"this_property": ["r²SCAN relaxation in a fixed cell, 6 runs (14 atoms, 288 k-points, spin-polarised): from 31 s (2 steps) to 1.8 min (4 steps) on 16 vCPUs, summing to 7.6 min."]}}